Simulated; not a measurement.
{"material": "amorphous Ge₃₈S₆₂", "nominal_atomic_percent": {"Ge": 38.0, "S": 62.0}, "how_its_cells_were_made": "A learned potential (a NEP) cooled 6 melts of about 100 atoms (starting temperature 1200 K) at 0.7 K/ps, under 0.3 GPa, and another, PET-MAD, annealed them. VASP, in r²SCAN+rVV10 without spin, then relaxed each glass's atoms and volume at 0 K. The melts were cooled under a load, which was chosen to bring six trial glasses near their measured densities. So fast a quench leaves more disorder than a real glass has, and the composition may really crystallise or unmix.", "cell": "Number 5 of 6. One cell's values scatter about the glass's.", "atoms_in_the_cell": {"Ge": 38, "S": 62}, "structure": {"method": "A learned potential's quench, last relaxed in r²SCAN+rVV10 by our DFT code.", "cubic_cell_side_angstrom": 13.814, "positions_angstrom": {"Ge": [[1.04, 7.26, 8.5], [1.72, 0.71, 7.0], [10.93, 9.46, 5.39], [0.99, 1.27, 10.28], [2.35, 12.17, 7.57], [12.42, 7.73, 11.09], [9.26, 2.62, 6.06], [10.18, 13.27, 9.31], [1.69, 5.09, 2.11], [7.7, 7.42, 8.4], [12.74, 6.84, 2.98], [4.78, 8.89, 13.03], [5.74, 0.68, 4.34], [0.89, 2.37, 1.71], [0.72, 12.32, 4.39], [9.6, 5.56, 3.97], [6.05, 9.22, 2.27], [1.53, 8.68, 11.68], [4.69, 9.14, 4.83], [7.74, 8.79, 11.43], [5.19, 11.4, 5.79], [1.08, 11.56, 9.66], [9.8, 4.86, 7.81], [9.96, 2.77, 12.8], [8.82, 5.44, 10.96], [4.58, 6.49, 6.99], [7.88, 13.41, 6.82], [4.27, 2.92, 1.73], [7.4, 1.24, 1.07], [13.77, 12.94, 0.63], [6.74, 11.55, 13.74], [11.28, 1.29, 11.36], [2.11, 4.0, 8.4], [10.69, 5.59, 1.07], [12.32, 10.76, 9.9], [6.19, 4.74, 4.13], [12.56, 10.13, 2.49], [10.43, 12.18, 3.06]], "S": [[7.05, 5.71, 9.66], [12.61, 8.64, 8.88], [4.62, 11.09, 13.33], [4.29, 12.83, 4.25], [8.36, 10.65, 12.46], [1.28, 11.83, 2.34], [1.78, 10.91, 5.76], [10.58, 13.0, 11.53], [4.57, 11.84, 7.87], [5.58, 8.5, 11.02], [5.8, 8.26, 7.62], [8.9, 7.11, 12.43], [3.55, 5.75, 8.84], [7.56, 0.36, 3.1], [13.01, 1.02, 1.84], [11.77, 4.73, 2.9], [2.81, 8.02, 13.41], [6.73, 8.33, 4.19], [2.15, 13.28, 10.82], [3.25, 7.57, 5.57], [12.37, 11.53, 4.55], [6.72, 13.73, 13.23], [1.13, 7.1, 2.77], [12.36, 7.64, 5.0], [3.89, 5.12, 1.69], [9.56, 1.8, 0.97], [11.29, 4.55, 13.04], [8.72, 9.08, 9.44], [8.11, 3.49, 11.79], [3.01, 2.56, 6.91], [8.36, 3.46, 4.16], [13.36, 1.78, 11.94], [9.8, 0.45, 5.99], [2.61, 9.88, 10.17], [11.13, 3.86, 6.33], [0.27, 5.03, 7.84], [11.66, 11.78, 1.03], [3.92, 9.59, 2.78], [2.84, 1.38, 1.04], [10.81, 1.61, 9.24], [11.86, 7.49, 1.02], [2.34, 3.05, 10.43], [0.66, 4.18, 0.38], [9.1, 6.76, 6.82], [8.2, 3.31, 7.87], [6.23, 7.85, 0.55], [11.25, 11.87, 8.03], [4.67, 2.64, 3.95], [8.64, 5.7, 1.76], [7.46, 11.51, 5.72], [7.2, 11.12, 2.05], [10.19, 9.77, 3.17], [13.77, 1.11, 8.32], [0.71, 0.64, 4.98], [7.95, 13.18, 9.02], [6.28, 1.11, 6.45], [10.73, 5.26, 9.79], [5.73, 4.74, 6.39], [13.49, 9.56, 12.37], [6.21, 3.08, 0.68], [0.85, 6.68, 10.87], [1.27, 3.51, 3.61]]}}, "density": {"method": "The volume that VASP's r²SCAN+rVV10 gave after the learned potential's quench.", "known_error": "It was about 4% under the measured density in 32 chalcogenide glasses and films.", "g_per_cm3": 2.99}, "thermal_conductivity": {"method": "Calculated by the harmonic theory of Allen and Feldman, in r²SCAN+rVV10 without spin, by our plane-wave PAW DFT code. That relaxed the cell's atoms again at its volume, to 0.003 eV/Å, and found its force constants by perturbation theory, at 300 eV and Γ. They were interpolated to 4×4×4 wavevectors, with the long-ranged forces of the Born charges. A mode's diffusivity sums its couplings to the others by the heat flux, and we gave that sum's delta function a Gaussian's standard deviation of 0.6 meV, which is four spacings of the lower half of the modes. The modes have Bose–Einstein statistics, and the structure is frozen at every temperature. Anharmonicity, the long free paths of sound waves, any electrons' heat and a film's interfaces are left out.", "known_error": "It usually reads low, and it failed its check on changes. For about 35 chalcogenide glasses and films at room temperature, it gave a median of about 0.75 of the measured value, and 0.6 to 1.15 for eight in ten. Most bulk selenides read about 0.7, as did Ge₂Sb₂Te₅, the best-measured film, while one laboratory's films and two Te-rich glasses mostly read high. It followed the changes among bulk Ge–Ga–Se glasses, but among like tellurides it did worse than assuming none. Other temperatures are unchecked, and many such glasses soften or crystallise below 600 K.", "at_300_k_w_per_m_k": 0.216, "along_x_y_and_z_at_300_k_w_per_m_k": [0.195, 0.239, 0.212], "by_temperature_w_per_m_k": {"100 K": 0.166, "150 K": 0.189, "200 K": 0.203, "250 K": 0.211, "300 K": 0.216, "400 K": 0.221, "500 K": 0.224, "600 K": 0.225}}, "dielectric_response": {"method": "Perturbation theory in r²SCAN+rVV10 by our DFT code, on one shifted k-point, with the ions' part from the harmonic modes at Γ. One soft mode can dominate that part in a cell.", "known_error": "These weren't checked against measurements, and defect levels in a quenched cell's gap can inflate them. In 99 chalcogenide cells the electronic constant was a median 6% above that of a method in VASP, and the static one 9%.", "electronic_dielectric_constant": 5.3, "static_dielectric_constant": 8.72, "mean_born_charges_e": {"Ge": 2.42, "S": -1.48}}, "run_times": ["r²SCAN+rVV10 relaxation, perturbation theory with a field and Allen–Feldman sums in our DFT code (100 atoms): 599 s on 16 vCPUs (AMD EPYC)."]}